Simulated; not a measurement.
{"formula": "Mg4GeSi", "space_group": "P4/mmm", "property": "effective masses", "method": {"name": "r²SCAN without spin–orbit coupling or phonons, as the bare bands' conductivity masses, averaged over each edge's carriers at 300 K", "program": "The DFT code and BoltzTraP2 26.3.1", "known_error": "In our tests against HSE06 with spin–orbit coupling, r²SCAN's mean masses were 8% off for the electrons of 12 semiconductors and 13% off for the holes of nine, which were mostly too light."}, "notes": ["A carrier's mass is the harmonic mean over directions.", "The distance to the next band is the least at one k-point, among the states within 0.1 eV of the edge.", "Spin–orbit coupling splits a degenerate valence top, and can make the holes' density-of-states mass lighter."], "caution": "The crystal's structure or ground state is in some doubt; see the notes after the results.", "structure": {"cell": {"a": 4.491, "c": 6.352}, "sites": [["Mg", "4i", 0, 0.5, 0.2507], ["Ge", "1a", 0, 0, 0], ["Si", "1d", 0.5, 0.5, 0.5]], "relaxed_in": "r²SCAN", "starting_structure": "a calculated one from the Open Quantum Materials Database"}, "values": {"electron_mass_mₑ": 0.27, "electron_masses_by_direction_mₑ": {"in the ab plane": 0.32, "along c": 0.21}, "electron_density_of_states_mass_mₑ": 0.27, "effective_density_of_conduction_states_at_300_K_per_cm3": 3.4e+18, "conduction_bottom_at": "M", "distance_to_the_next_conduction_band_eV": 0.21, "hole_mass_mₑ": 0.38, "hole_density_of_states_mass_mₑ": 1.8, "effective_density_of_valence_states_at_300_K_per_cm3": 6.2e+19, "valence_top_at": "Γ", "distance_to_the_next_valence_band_eV": 0.0}, "ground_state": {"method": "r²SCAN", "program": "dft", "energy_above_hull_meV_per_atom": 0, "magnetic_order": "none"}, "notes_on_the_results": {"notes": ["Three bands meet at the valence top.", "The remaining notes are on the crystal's structure and ground state.", "In r²SCAN, a gap as narrow as this crystal's is often half the real one, or less."]}, "run_times": {"this_property": ["r²SCAN single point with band energies, 5 runs (6 atoms, 245 k-points): from 6 s (bands at 1 k-point) to 12 s (bands at 252 k-points) on 4 vCPUs (AMD EPYC), summing to 47 s.", "r²SCAN single point with band energies, 2 runs (6 atoms, 245 k-points, bands at 320 k-points): 6 to 8 s each on 16 vCPUs (AMD EPYC).", "BoltzTraP2, band interpolation and Boltzmann transport (6 atoms, 5 bands, 713 irreducible k-points): 35 s on 4 vCPUs (AMD EPYC).", "Together these used 9.2 vCPU-minutes."]}}